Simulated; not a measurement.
{"formula": "CuMgPdF6", "space_group": "P4_2nm", "property": "orbital make-up of the electronic states", "method": {"name": "r²SCAN+U (U = 3 eV on Cu), with Löwdin's projections of the states", "program": "our DFT code", "known_error": "In our tests on eleven compounds of Cr to Ni, VASP's U, which acts on other orbitals than our DFT code's, gave the d states 1 to 9 points more of the valence edge, in one made the lowest empty state another band's, and moved the d states' centre up by up to 0.4 eV and the anion's p down by up to 0.6 in the five where those were compared, while another choice of orbitals often changes a share by 10 to 60% of itself."}, "notes": ["Our DFT code projects the states on free atoms' orbitals, made orthogonal by Löwdin's method, and our own script averages over energy, so counts and shares are approximate.", "A shell's centre is the mean energy of the middle 80% of its filled states, over all its element's atoms, and its marks are the means around their 10% and 90% points. Its count includes its share of the bonds, so a formally empty shell has one too.", "What a shell has below the lowest energy that is counted, as in the 2s bands of N, O and F, is left out, so its count can be short.", "Energies are from the valence-band top, and states are counted down to −12 eV. A shell may have gaps between its marks, so its centre is a mean and needn't be a level. Weight in a distant band can pull a mark far out, and the centre too.", "The U lowers the filled states of the shell that it acts on and raises the empty ones, so these figures depend on its size.", "The shares of the highest filled and the lowest empty state are means over any states that are degenerate with them. Those within 0.3 eV can differ, since a flatter band nearby can outweigh that state.", "The rest of the states lies in shells that aren't named, such as most elements' outer s, or in no orbital, as between the atoms. Most metals' empty p shells aren't projected on, so their neighbours' counts and shares take in part of that weight.", "The remaining notes are on the crystal's structure and ground state.", "r²SCAN+U can choose the wrong magnetic order, or give one to a crystal that really has none.", "Where Cu is beyond divalent, the gap and the moments can be false: r²SCAN with a U gave both to LaCuO₃, whose films are paramagnetic metals (Wang et al., arXiv:2504.07369, 2025)."], "caution": "The crystal's structure or ground state is in some doubt; see the notes after the results.", "values": {"filled_shells": {"Cu 3d": {"electrons_per_atom": 9.1, "centre_eV": -3.97, "lower_mark_eV": -6.2, "upper_mark_eV": -1.9}, "Pd 4d": {"electrons_per_atom": 8.3, "centre_eV": -1.89, "lower_mark_eV": -5.4, "upper_mark_eV": -0.6}, "F 2p": {"electrons_per_atom": 5.7, "centre_eV": -4.22, "lower_mark_eV": -6.0, "upper_mark_eV": -2.3}}, "shares_within_0.3_eV_of_the_valence_band_top_percent": {"Pd 4d": 50, "F 2p": 42, "Cu 3d": 4, "the rest": 3}, "shares_within_0.3_eV_of_the_conduction_band_bottom_percent": {"Cu 3d": 58, "Pd 4d": 22, "F 2p": 16, "the rest": 3}, "shares_of_the_highest_filled_state_percent": {"Pd 4d": 49, "F 2p": 44, "Cu 3d": 3, "the rest": 3}, "shares_of_the_lowest_empty_state_percent": {"Cu 3d": 75, "F 2p": 11, "Pd 4d": 9, "the rest": 5}}, "structure": {"cell": {"a": 4.726, "c": 9.67}, "sites": [["Cu", "2a", 0, 0, 0], ["Mg", "2a", 0, 0, 0.3356], ["Pd", "2a", 0, 0, 0.669], ["F", "4c", 0.1838, 0.1838, 0.174], ["F", "4c", 0.2104, 0.2104, 0.4913], ["F", "4c", 0.2073, 0.2073, 0.8421]], "relaxed_in": "r²SCAN+U (U = 3 eV on Cu)", "starting_structure": "a calculated one from the Alexandria database"}, "ground_state": {"method": "r²SCAN+U", "program": "our DFT code", "energy_above_hull_meV_per_atom": 33, "magnetic_order": "antiferromagnetic", "kind_of_order_is_decided_in_this_method": false}, "notes_on_the_results": {"notes": ["The remaining notes are on the crystal's structure and ground state.", "The magnetic order is undecided, since the lowest states are too close to rank with confidence.", "The electrons with a U may settle in several states, and this is the lowest that a search found in this cell.", "The crystal has moments on Pd, which has no U, and in our tests on such compounds the gap in r²SCAN+U was typically a third of HSE06's."]}, "run_times": {"this_property": ["Our DFT code, r²SCAN+U single point with density of states (18 atoms, 108 k-points, 864-point k-mesh for the density of states, spin-polarised): 99 s on 16 vCPUs (AMD EPYC)."]}}